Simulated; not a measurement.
{"formula": "Ti3Rh2Cu", "space_group": "Cmmm", "property": "Bader charges", "method": {"name": "r²SCAN, with Bader's analysis of the density", "program": "our DFT code", "known_error": "In our tests on over 100 crystals, our DFT code's and VASP's mean charges of an element differed by 0.01 e in the median, and by about 0.3 e at most, in perchlorates, where our DFT code's match a calculation with all the electrons."}, "notes": ["A Bader charge is not an oxidation state: in a salt it's usually smaller, and in an alloy it also counts how the atoms share the space.", "Our own script averages the atoms' charges, and gives any maximum of the density on a bond between two like atoms of a non-metal or metalloid to those atoms.", "Electrons between the atoms, as in an electride, count as an atom's unless the density has a maximum there."], "values": {"mean_charges_e": {"Ti": 1.4, "Rh": -1.6, "Cu": -1.0}, "mean_basin_volumes_Å3": {"Ti": 10.0, "Rh": 20.7, "Cu": 16.2}}, "structure": {"cell": {"a": 4.368, "b": 13.214, "c": 3.029}, "sites": [["Ti", "2a", 0, 0, 0], ["Ti", "4i", 0, 0.3367, 0], ["Rh", "4j", 0, 0.1686, 0.5], ["Cu", "2c", 0.5, 0, 0.5]], "relaxed_in": "r²SCAN", "starting_structure": "a calculated one from the Alexandria database"}, "ground_state": {"method": "r²SCAN", "program": "our DFT code", "energy_above_hull_meV_per_atom": 42, "magnetic_order": "none"}, "run_times": {"this_property": ["Our DFT code, r²SCAN single point with Bader charges (6 atoms, 1,080 k-points): 31 s on 4 vCPUs (Intel Xeon)."]}}